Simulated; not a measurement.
{"material": "Sc₃RuC₄ on Ge(110)", "family": "metallic compounds on silicon and germanium", "design": {"semiconductor": "Ge", "face": "(110)", "contact": "Sc3RuC4"}, "name": "Sc₃RuC₄ on Ge(110)", "semiconductor": "Ge", "semiconductor_face": "(110)", "contact": "Sc3RuC4", "contact_structure": "relaxed from COD 4302610", "contact_space_group": "Immm", "spin": "none, so any magnetic order is left out", "terminating_element": null, "segregated_element": null, "method": "Periodic cells of alternating semiconductor and contact, each with two interfaces and its own orientation of the contact, which takes the strain. The learned potential PET-MAD chose each cell's endings and arrangement. Our DFT code then relaxed all but the semiconductor's middle in r²SCAN (PAW, 480 eV). A barrier joins r²SCAN's Fermi level to the bulk's HSE06 band edges through the electrostatic potential in that middle, with spin–orbit coupling in the valence edge. It and the interface energy are means of the cell's two interfaces. The interface energy is against the bulk semiconductor and the strained contact, whose strain energy is the learned potential's, at the chemical potentials given, which are in the middle of any range that is left free, and against the pure element for any added atoms. That with no reservoir has each cell at the potentials that favour it least, of those that the two crystals allow. A relaxation has settled once its forces are under 0.12 eV/Å and the next step promises under 0.03 eV, or once they are under 0.35 eV/Å and two steps have gained under 0.03 eV.", "check_against_measurements": {"summary": "This method failed its comparison with measurements on such contacts. Against published barriers of 12 compound contacts on Si and Ge, half of them sputtered nitrides and most with one reading, it was 0.30 eV off (root mean square). The difference between two contacts was 0.36 eV off, which is worse than the 0.26 eV of predicting none, and had the right sign in only 7 of 18 pairs that differ by 0.2 eV or more. Three of the nitrides, including the worst miss, had an amorphous layer at the interface, which the calculation lacks, but it fails without them too. SiGe and interface energies are unchecked. So these values are this method's, and aren't known to be a real contact's.", "properties": {}}, "known_limit": "In the comparison with measurements, six of the seven contacts on Ge whose electron barriers were calculated under 0.35 eV measure 0.49 to 0.60 eV. So a low calculated electron barrier on Ge, or a high one for holes, is probably not a real contact's.", "notes": ["every interface is clean and at 0 K; the search lets the outer 3 to 4 Å of each crystal mix, which for a reactive metal can take up most or all of the contact, as that may be only 11 Å thick", "the search is short and can miss the lowest arrangement, and the barriers have no image lowering or band bending", "the k-mesh is shifted to leave out the zone's centre, so states at a band's very edge aren't sampled; a negative barrier means that the Fermi level lies in the band, and its size is rough", "VASP supplied the band edges' small steps from the k-mesh to the true extrema, and the spin–orbit shift"], "caution": "Some of these results are doubtful; see the notes after them.", "electron_barrier_eV": 0.47, "hole_barrier_eV": 0.18, "hse06_band_gap_eV": 0.65, "interface_energy_J_per_m2": -0.12, "interface_energy_with_no_reservoir_J_per_m2": 1.53, "values_are": "means over the cells", "cells_without_a_result": 0, "barrier_standard_error_eV": 0.16, "barrier_standard_error_is": "from the difference between a cell's two interfaces", "chemical_potentials_against_the_elements_eV": {"Ge": 0.0, "Sc": -0.59, "Ru": -1.76, "C": -0.44}, "cells": [{"contact_face": "(001)", "contact_strains_percent": [3.1, -1.1], "area_angstrom2": 45.6, "formula": "C24Ge53Ru6Sc26", "electron_barrier_eV": 0.47, "hole_barrier_eV": 0.18, "interface_energy_J_per_m2": -0.12, "rough_electron_barriers_at_the_semiconductors_upper_and_lower_faces_from_the_field_in_its_middle_eV": [0.63, 0.31], "k_mesh": [6, 4, 1], "largest_force_eV_per_angstrom": 0.137, "relaxation_settled": true, "thickest_mixed_layer_angstrom": 2.3, "contact_atoms": 56, "contact_atoms_over_3.6_angstrom_from_the_semiconductors": 42, "structure_from_the_learned_potential": {"lattice_angstrom": [[0.0, 5.676, 0.0], [-8.027, 0.0, 0.0], [2.154, -0.529, 42.189]], "species": ["C", "C", "C", "C", "C", "C", "Sc", "Sc", "Sc", "Sc", "Sc", "Sc", "Ge", "Ge", "Ge", "Ge", "Sc", "Ge", "Ge", "Ge", "Ge", "Ge", "Ge", "Ge", "Ge", "Ge", "Ge", "Ge", "Ge", "Ge", "Ge", "Ge", "Ge", "Ge", "Ge", "Ge", "Ge", "Ge", "Ge", "Ge", "Ge", "Ge", "Ge", "Ge", "Ge", "Ge", "Ge", "Ge", "Ge", "Ge", "Ge", "Ge", "Ge", "Ge", "Ge", "Ge", "Ge", "Ge", "Ge", "Ge", "Sc", "Ge", "Ge", "Ge", "Ge", "Ge", "Ge", "Sc", "Sc", "Sc", "Sc", "Sc", "Sc", "C", "C", "C", "C", "C", "C", "Ru", "Ru", "Ru", "Sc", "Sc", "Sc", "C", "C", "C", "C", "C", "C", "Sc", "Sc", "Sc", "Sc", "Sc", "Sc", "C", "C", "C", "C", "C", "C", "Ru", "Ru", "Ru", "Sc", "Sc", "Sc"], "cartesian_positions_angstrom": [[-7.3, 1.738, -15.669], [-0.068, 2.923, -15.648], [-5.438, 4.838, -15.648], [-2.737, 1.058, -15.646], [-4.585, 3.699, -15.645], [-1.945, 5.561, -15.629], [-5.025, 1.425, -15.177], [-7.714, 5.164, -15.094], [-2.341, 3.292, -15.075], [-7.618, 2.231, -13.407], [-5.007, 4.385, -13.386], [-2.389, 0.539, -13.337], [-4.965, 1.668, -12.612], [-7.905, 4.902, -12.425], [-1.977, 3.351, -12.357], [-4.234, 0.117, -10.525], [-3.994, 3.073, -10.42], [-1.934, 1.439, -10.226], [-6.248, 1.629, -10.194], [-8.003, 5.64, -10.113], [-2.004, 2.816, -8.063], [-3.982, 4.39, -8.083], [0.002, 4.265, -8.048], [-5.998, 2.877, -8.012], [-6.02, 1.419, -6.02], [-2.007, 1.419, -6.02], [-4.013, 0.0, -6.02], [0.0, 0.0, -6.02], [-4.013, 4.257, -4.013], [0.0, 4.257, -4.013], [-2.007, 2.838, -4.013], [-6.02, 2.838, -4.013], [-2.007, 1.419, -2.007], [-6.02, 1.419, -2.007], [0.0, 0.0, -2.007], [-4.013, 0.0, -2.007], [0.0, 4.257, 0.0], [-4.013, 4.257, 0.0], [-6.02, 2.838, 0.0], [-2.007, 2.838, 0.0], [-6.02, 1.419, 2.007], [-2.007, 1.419, 2.007], [-4.013, 0.0, 2.007], [0.0, 0.0, 2.007], [-4.013, 4.257, 4.013], [0.0, 4.257, 4.013], [-2.007, 2.838, 4.013], [-6.02, 2.838, 4.013], [-2.007, 1.419, 6.02], [-6.02, 1.419, 6.02], [0.0, 0.0, 6.02], [-4.013, 0.0, 6.02], [-6.039, 2.827, 8.015], [-4.012, 4.23, 8.053], [0.009, 4.28, 8.038], [-1.978, 2.827, 8.061], [-4.12, 0.041, 10.071], [-6.117, 1.546, 10.097], [-2.023, 1.394, 10.097], [0.026, 5.637, 10.105], [-4.674, 3.022, 11.828], [-7.46, 4.106, 12.027], [-1.53, 2.508, 12.301], [-4.268, 5.682, 12.586], [-0.019, 0.07, 13.85], [-2.883, 3.908, 13.856], [-5.811, 1.603, 13.909], [-2.823, 1.01, 14.763], [-0.227, 2.827, 14.807], [-5.562, 4.519, 14.852], [-2.87, 3.757, 16.532], [-0.192, 5.621, 16.54], [-5.538, 1.77, 16.576], [-2.445, 0.33, 17.067], [-7.813, 2.203, 17.069], [-3.258, 1.49, 17.082], [-0.605, 3.365, 17.082], [-5.944, 5.209, 17.102], [-5.131, 4.04, 17.114], [-4.196, 2.772, 18.754], [-1.517, 4.675, 18.748], [-6.885, 0.865, 18.755], [-4.194, 5.605, 18.74], [-1.528, 1.834, 18.731], [-6.878, 3.706, 18.735], [-3.274, 1.467, 20.328], [-0.601, 3.359, 20.327], [-5.952, 5.251, 20.328], [-5.124, 4.076, 20.328], [-2.445, 0.293, 20.328], [-7.801, 2.182, 20.327], [-5.538, 1.821, 21.073], [-2.864, 3.713, 21.073], [-0.191, 5.605, 21.076], [-2.864, 0.876, 22.554], [-0.186, 2.77, 22.552], [-5.542, 4.658, 22.553], [-3.273, 4.304, 23.3], [-0.598, 0.524, 23.301], [-5.95, 2.414, 23.3], [-5.122, 1.239, 23.301], [-2.444, 3.131, 23.302], [-7.799, 5.022, 23.305], [-4.224, 5.594, 24.868], [-1.5, 1.852, 24.873], [-6.882, 3.712, 24.887], [-4.2, 2.773, 24.903], [-1.522, 4.672, 24.905], [-6.876, 0.876, 24.904]]}, "structure_relaxed_in_r2scan": {"lattice_angstrom": [[0.0, 5.676, 0.0], [-8.027, 0.0, 0.0], [2.011, -0.47, 42.145]], "species": ["C", "C", "C", "C", "C", "C", "Sc", "Sc", "Sc", "Sc", "Sc", "Sc", "Ge", "Ge", "Ge", "Ge", "Sc", "Ge", "Ge", "Ge", "Ge", "Ge", "Ge", "Ge", "Ge", "Ge", "Ge", "Ge", "Ge", "Ge", "Ge", "Ge", "Ge", "Ge", "Ge", "Ge", "Ge", "Ge", "Ge", "Ge", "Ge", "Ge", "Ge", "Ge", "Ge", "Ge", "Ge", "Ge", "Ge", "Ge", "Ge", "Ge", "Ge", "Ge", "Ge", "Ge", "Ge", "Ge", "Ge", "Ge", "Sc", "Ge", "Ge", "Ge", "Ge", "Ge", "Ge", "Sc", "Sc", "Sc", "Sc", "Sc", "Sc", "C", "C", "C", "C", "C", "C", "Ru", "Ru", "Ru", "Sc", "Sc", "Sc", "C", "C", "C", "C", "C", "C", "Sc", "Sc", "Sc", "Sc", "Sc", "Sc", "C", "C", "C", "C", "C", "C", "Ru", "Ru", "Ru", "Sc", "Sc", "Sc"], "cartesian_positions_angstrom": [[-7.137, 1.671, -15.681], [0.089, 2.849, -15.655], [-5.288, 4.752, -15.705], [-2.578, 0.952, -15.712], [-4.432, 3.614, -15.694], [-1.763, 5.449, -15.7], [-4.857, 1.342, -15.242], [-7.539, 5.096, -15.115], [-2.197, 3.195, -15.118], [-7.438, 2.164, -13.427], [-4.855, 4.306, -13.475], [-2.206, 0.393, -13.52], [-4.705, 1.592, -12.715], [-7.826, 4.802, -12.423], [-1.947, 3.158, -12.368], [-4.235, 0.175, -10.646], [-4.137, 3.112, -10.415], [-1.975, 1.451, -10.211], [-6.3, 1.659, -10.142], [-8.016, 5.64, -10.128], [-2.067, 2.819, -8.057], [-4.033, 4.395, -8.075], [-0.049, 4.257, -8.047], [-6.046, 2.859, -7.983], [-6.02, 1.419, -6.02], [-2.007, 1.419, -6.02], [-4.013, 0.0, -6.02], [0.0, 0.0, -6.02], [-4.013, 4.257, -4.013], [0.0, 4.257, -4.013], [-2.007, 2.838, -4.013], [-6.02, 2.838, -4.013], [-2.007, 1.419, -2.007], [-6.02, 1.419, -2.007], [0.0, 0.0, -2.007], [-4.013, 0.0, -2.007], [0.0, 4.257, 0.0], [-4.013, 4.257, 0.0], [-6.02, 2.838, 0.0], [-2.007, 2.838, 0.0], [-6.02, 1.419, 2.007], [-2.007, 1.419, 2.007], [-4.013, 0.0, 2.007], [0.0, 0.0, 2.007], [-4.013, 4.257, 4.013], [0.0, 4.257, 4.013], [-2.007, 2.838, 4.013], [-6.02, 2.838, 4.013], [-2.007, 1.419, 6.02], [-6.02, 1.419, 6.02], [0.0, 0.0, 6.02], [-4.013, 0.0, 6.02], [-6.045, 2.826, 8.016], [-4.017, 4.232, 8.059], [0.006, 4.275, 8.018], [-1.974, 2.829, 8.062], [-4.13, 0.102, 10.068], [-6.169, 1.548, 10.081], [-1.997, 1.388, 10.092], [0.026, 5.6, 10.088], [-4.756, 3.033, 11.812], [-7.46, 4.118, 12.04], [-1.493, 2.521, 12.276], [-4.19, 5.685, 12.59], [-0.03, 0.089, 13.864], [-2.956, 3.733, 13.866], [-5.811, 1.539, 13.875], [-2.79, 0.928, 14.821], [-0.231, 2.81, 14.854], [-5.564, 4.524, 14.846], [-2.854, 3.702, 16.541], [-0.166, 5.591, 16.542], [-5.525, 1.764, 16.546], [-2.442, 0.274, 17.082], [-7.8, 2.173, 17.088], [-3.253, 1.443, 17.087], [-0.598, 3.335, 17.101], [-5.93, 5.193, 17.097], [-5.119, 4.025, 17.104], [-4.198, 2.731, 18.723], [-1.513, 4.636, 18.723], [-6.851, 0.855, 18.725], [-4.182, 5.574, 18.708], [-1.513, 1.797, 18.707], [-6.867, 3.687, 18.707], [-3.259, 1.444, 20.299], [-0.584, 3.337, 20.295], [-5.937, 5.225, 20.296], [-5.114, 4.041, 20.296], [-2.438, 0.258, 20.299], [-7.792, 2.148, 20.294], [-5.524, 1.794, 21.047], [-2.851, 3.69, 21.043], [-0.173, 5.581, 21.042], [-2.85, 0.853, 22.512], [-0.17, 2.747, 22.512], [-5.526, 4.63, 22.516], [-3.267, 4.284, 23.257], [-0.576, 0.504, 23.256], [-5.932, 2.397, 23.262], [-5.119, 1.197, 23.256], [-2.434, 3.1, 23.258], [-7.789, 4.98, 23.261], [-4.203, 5.573, 24.827], [-1.49, 1.813, 24.818], [-6.864, 3.682, 24.849], [-4.195, 2.744, 24.838], [-1.505, 4.642, 24.833], [-6.857, 0.85, 24.843]]}}], "notes_on_the_results": {"notes": ["in its cell the two crystals have mixed, so the interface isn't abrupt: the barrier there is that of the mixed layer found, and not of the contact's own crystal and face, and the interface energy includes the heat of that reaction, as far as this thin cell and short search let it go", "the search could add or remove atoms at the chemical potentials given, as if from a reservoir, and the interface energy includes what that gained; had the two crystals been their only source, with pure elements left over, the same cells would give 1.53 J/m², or less if those elements reacted in turn"]}, "run_times": ["structure search with the learned potential PET-MAD (109 atoms): 763 s on 16 vCPUs (AMD EPYC).", "r²SCAN relaxation in our DFT code (109 atoms): 399 s on 16 vCPUs (Intel Xeon).", "r²SCAN single point in our DFT code (109 atoms): 662 s on 16 vCPUs (AMD EPYC)."]}